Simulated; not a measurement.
{"formula": "Ca2Pd4InSn3", "space_group": "P-4m2", "property": "Mössbauer parameters", "of": {"nucleus": "119Sn"}, "method": {"name": "r²SCAN", "program": "dft", "known_error": "In our tests its isomer shifts missed 27 measured ones by 0.12 mm/s on average, and its splittings were typically a quarter off, and too large for tin(II)."}, "notes": ["The parameters are for atoms at rest. Velocities are for the γ ray of 23.87 keV. The splitting has the sign of eQVzz, for the excited level's tabulated quadrupole moment Q of −132 mb (Stone, IAEA, INDC(NDS)-0833, 2021). A site's number counts its element's sites in the structure's order.", "The isomer shift is against CaSnO₃ or SnO₂, from the density at the nucleus by a straight line that is fitted to the measured shifts of 27 sites. How well it ranks similar crystals hasn't been tested.", "Spin–orbit coupling is left out, which can move the gradients at and beside In and Sn. In our tests it moved some heavy elements' by next to nothing, and Bi's in Bi₂Se₃ by over half."], "structure": {"cell": {"a": 4.481, "c": 11.064}, "sites": [["Ca", "2g", 0, 0.5, 0.2447], ["Pd", "1a", 0, 0, 0], ["Pd", "1b", 0.5, 0.5, 0], ["Pd", "2g", 0, 0.5, 0.6377], ["In", "1c", 0.5, 0.5, 0.5], ["Sn", "1d", 0, 0, 0.5], ["Sn", "2g", 0, 0.5, 0.8726]], "relaxed_in": "r²SCAN", "starting_structure": "a calculated one from the Alexandria database"}, "values": {"sites": {"Sn1": {"isomer_shift_mm_per_s": 1.77, "quadrupole_splitting_mm_per_s": 0.65, "Vzz_1e21_V_per_m2": -7.83, "asymmetry": 0, "Vzz_axis": "along c"}, "Sn2": {"isomer_shift_mm_per_s": 1.79, "quadrupole_splitting_mm_per_s": 0.19, "Vzz_1e21_V_per_m2": -2.21, "asymmetry": 0.42, "Vzz_axis": "along c (towards a neighbouring Pd)"}}, "mean_isomer_shift_mm_per_s": 1.79}, "ground_state": {"method": "r²SCAN", "program": "dft", "energy_above_hull_meV_per_atom": 21, "magnetic_order": "none"}, "notes_on_the_results": {"notes": ["At Sn2, a coarser mesh of k-points changes the quadrupole splitting by 0.01 mm/s.", "By Löwdin's projections, Sn1's valence shell holds 1.34 s and 2.83 p electrons, of which the p orbital along the axis of Vzz holds 1.07 electrons, and the two across it 0.88 each on average; Sn2's valence shell holds 1.42 s and 2.93 p electrons, of which the p orbital along the axis of Vzz holds 0.96 electrons, and the two across it 0.99 each on average. These counts move charge from anions to cations, so they compare only between sites with like neighbours, and to about 0.03 electron. In our tests an imbalance of under 0.2 electron followed the gradient poorly. In a few test crystals an s electron was worth about +3.6 mm/s of shift, and a p electron −0.4."]}, "run_times": {"this_property": ["r²SCAN single point with electric field gradients (10 atoms, 1,690 k-points): 26 s on 16 vCPUs (AMD EPYC).", "r²SCAN single point with electric field gradients (10 atoms, 784 k-points): 56 s on 4 vCPUs (AMD EPYC).", "r²SCAN single point (10 atoms, 384 k-points): 51 s on 4 vCPUs (AMD EPYC).", "Together these used 14 vCPU-minutes."]}}